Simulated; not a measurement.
{"formula": "Sr3WO6", "space_group": "R-3", "property": "point defect", "of": {"defect": "Nb on W's site", "site": ["W", "3b", 0, 0, 0.5]}, "method": {"name": "r²SCAN supercell at one k-point, searched from several starting structures in PBEsol, relaxed in VASP, given its energies by single points in our DFT code, corrected for its size, and set against HSE06's band edges", "program": "VASP 6.6.1 for the supercells' structures, with our DFT code for their energies, our DFT code for the band edges and the permittivity, and pydefect 0.10.1 for the correction", "known_error": "Twenty-four acceptors' levels were 0.26 eV from measured ones on average, and mostly too deep; formation energies were 0.5 eV off for Schottky and Frenkel pairs, nearly all in halides, and a like calculation of neutral oxygen vacancies was 0.8 eV off. All those tests but the oxygen vacancies' had VASP's energies for the supercells, and not our DFT code's. The cells weren't relaxed again in our DFT code, which would usually change the energies only slightly. A capture's relaxation and emission peak are more sensitive to that."}, "notes": ["Where Nb has a partly filled d or f shell, its levels are less sure, since r²SCAN misplaces such a shell.", "The remaining notes are on the crystal's structure and ground state.", "In a wide-gap oxide of Ti, V, Nb, Ta, Mo or W, the gap in r²SCAN is typically 0 to 15% below the measured edge of absorption, by our tests."], "structure": {"cell": {"a": 9.828, "c": 11.479}, "sites": [["Sr", "18f", 0.0403, 0.2696, 0.2061], ["W", "3a", 0, 0, 0], ["W", "3b", 0, 0, 0.5], ["O", "18f", 0.0256, 0.1707, 0.9013], ["O", "18f", 0.0259, 0.1764, 0.4071]], "relaxed_in": "r²SCAN", "starting_structure": "a calculated one from the Alexandria database"}, "values": {"host_band_gap_eV": 4.73, "stable_charges": [1, 0, -1], "transition_levels": [{"charges": "+1/0", "above_valence_band_eV": null, "below_conduction_band_eV": null}, {"charges": "0/-1", "above_valence_band_eV": null, "below_conduction_band_eV": null}], "formation_energy_with_fermi_level_at_valence_band_top_eV": {"+1": null, "0": 1.36, "-1": 2.47}, "formation_energy_with_fermi_level_in_mid_gap_eV": 0.11, "growth_for_these_energies": {"favours_the_defect": "most", "chemical_potentials_from_elements_at_0_K_eV": {"Nb": -9.27, "W": -8.56}, "in_equilibrium_with": ["O₂ gas at 1000 K and 1 bar", "solid Sr₆Nb₂O₁₁ from Alexandria"]}, "unpaired_electrons": {"+1": null, "0": 1, "-1": 0}, "capture_of_a_carrier": {"charge_before": 0, "captures": "electron", "zero_phonon_line_eV": 3.62, "relaxation_energy_eV": 1.31, "mean_phonon_energy_meV": 49, "huang_rhys_factor": 26.9, "classical_barrier_to_nonradiative_capture_eV": 1.02, "emission_peak_if_radiative_eV": 2.31, "emission_width_at_300_K_eV": 0.69}}, "ground_state": {"method": "r²SCAN", "program": "our DFT code", "energy_above_hull_meV_per_atom": 22, "magnetic_order": "none"}, "notes_on_the_results": {"notes": ["Charges from +3 to −1 were calculated, in a supercell of 60 atoms whose images lie 9.8 Å apart. There, at one mean-value k-point, away from Γ, VASP relaxed 17 defect structures with PBEsol, and then, with r²SCAN, the best at each charge that the defect held. A relaxation stops, often at its first step in the second functional, once it is predicted to gain under 4 meV more in the first or 8 meV in the second, and that gain is counted. One that runs out of steps may have up to 50 meV left. The size correction (after Kumagai and Oba) uses a static permittivity of 11.9 to 13.5 by axis. Of two sites it is on the one that is lowest at a charge of −1, by 0.09 eV in PBEsol. Its other charges were started only there, and on another site its levels may differ.", "Aligned by the mean electrostatic potential, HSE06's valence-band top lies 0.72 eV below r²SCAN's, and its conduction-band bottom 0.42 eV above r²SCAN's, whose gap is 3.59 eV with the supercell's settings. These values leave out spin–orbit coupling, which narrows the ground state's gap by 0.06 eV. Unless it is said below, a deep level stays put while those edges move, so its depth changes by that edge's shift.", "The formation energies and levels are from single points in our DFT code with r²SCAN, at the same k-point, on the structures that VASP relaxed: the perfect cell's and the defect's at charges of +1, 0 and −1. The elements' energies are our DFT code's too, as the chemical potentials are. The structures, the spins, the orbitals that decide which states count and the relaxation that follows a capture are VASP's. So are r²SCAN's own gap and band edges above, and the energy by which the perfect crystal traps a carrier, which therefore compares only roughly with the energies here.", "At a charge of −1, it has 6 O at 2.03 Å, where W had 6 O at 1.94 Å. At a charge of 0, with one unpaired electron and 87% of the atoms' spin on two O, it has 6 O at 1.94 to 2.14 Å, where W had 6 O at 1.94 Å. At a charge of +1, it has 6 O at 1.89 to 2.21 Å, where W had 6 O at 1.94 Å, and lies 0.3 Å off the site, and 2 O atoms have moved 0.6 to 0.7 Å off their sites, and two O have formed a bond of 1.53 Å.", "At a charge of 0 the defect can capture an electron from the conduction-band bottom, which frees 3.62 eV. The atoms then move, by 3.3 amu^½ Å in mass-weighted distance, and give 1.31 eV to phonons, so the emission peaks at 2.31 eV. Of that relaxation, 0.38 eV is the correction for the cell's size, mostly for the ions' polarisation beyond it. The motion and its forces are only those within the cell. By the forces that set off that motion, the phonons' mean energy is 49 meV, and so the Huang–Rhys factor is 27. That makes the band 0.59 eV wide at half its height in the cold, and 0.69 eV at 300 K. The two states' parabolas cross 1.0 eV up, which is the classical barrier to capture without light. Any error in HSE06's gap passes into these energies. Stiff modes rule the phonons' mean energy, so the Huang–Rhys factor is a lower bound. This isn't the light of a transition within Nb's own d or f shells, which wasn't calculated. The electron is taken from its band's edge, though by this method it first traps itself in this crystal, by 0.57 eV, which would lower the zero-phonon line by as much. In our tests in GaN, this method's emission peaks were 0.15 to 0.9 eV too low.", "O₂ is taken as no richer than at 1000 K and 1 bar, and all else is at 0 K. With the Fermi level less than 2.26 eV below the conduction-band bottom its energy is below zero, so it would form until it had pushed the Fermi level back.", "By this method, the last hole at a charge of +1 is bound hardly more deeply, if at all, than one that traps itself in the perfect crystal, which gains 0.86 eV with its self-interaction avoided. So it may belong or pass to the host, and that charge may not be stable. The charge 0 is stable by only 0.04 eV, which is within this method's error, so it may not be stable at all. This Nb has no valence electron left to give once the defect's charge is −1, so at +1 the further holes are on the host's atoms. Only the nearest neighbours are listed, so longer bonds may be left out. In such a compound of W, HSE06's gap may be too wide as well as too narrow, and the levels' depths err with it. The edges' error also passes into the formation energies of charged states, and of those with a shallow or localised carrier.", "With two or more holes, this defect may have a lower structure than the search found, since two O atoms can then bond, and not every pair was tried. So the values that this is likeliest to change aren't given, and the others are for the structures that were found.", "The remaining notes are on the crystal's structure and ground state.", "The crystal lies 22 meV per atom above another structure of this formula, one from the Materials Project in space group P1."]}, "run_times": {"this_property": ["Our DFT code, r²SCAN single point (20 atoms, 32 k-points): 9 s on 4 vCPUs (Intel Xeon).", "Our DFT code, HSE06 single point with band energies (20 atoms, 3×3×3 k-mesh, bands at 1 k-point): 35 s on 16 vCPUs (AMD EPYC).", "Our DFT code, r²SCAN single point with band energies (20 atoms, 54 k-points, bands at 4 k-points): 16 s on 4 vCPUs (Intel Xeon).", "Our DFT code, r²SCAN DFPT Γ-point phonons, permittivity and Born charges with their ground state (20 atoms, 32 k-points, further k-points of its own for the field's response): 34 s on 16 vCPUs (AMD EPYC).", "pydefect, finite-size charge corrections, 18 runs: 2 to 3 s each on 4 vCPUs (Intel Xeon), summing to 38 s.", "Our DFT code, r²SCAN single point, 4 runs (60 atoms, 1 k-point): from 16 s to 60 s (spin-polarised) on 4 vCPUs (Intel Xeon), summing to 2.1 min.", "Its runs, timed or not, include those on the perfect crystal, and any on an element, but not those behind its hull of competing phases."]}}